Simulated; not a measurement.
{"series": "dissociative adsorption, as the cover of the other sites changes (reaction: SiH₃CH₃(g) → SiH₂CH₃* + H*; crystal: Si; face: (001)-2×1; at the two atoms of one dimer (bare Si and bare Si))", "what_changes": "the cover of the other sites", "about": "These values are gathered from the members' own records, and the series may have further members that aren't given here. A pair of members is compared in the methods that have both. The methods disagree on it if two put it in opposite orders, each by more than any stated margin, and it's otherwise too close to tell if one is within that margin. Signs are counted likewise. A percentage is null where the mean size is within the margin. Agreement between methods doesn't show that they're right.", "quantities": [{"quantity": "the barrier from the lowest earlier minimum on the surface to the saddle, in eV"}, {"quantity": "the largest rise on the whole way from the reactants to the products, any desorption included, in eV"}, {"quantity": "the saddle's energy from the gas, in eV"}, {"quantity": "the adsorption energy, in eV", "methods_and_checks": [{"for": ["Br", "Cl", "H"], "about": "Plane-wave PAW DFT on slabs in the DFT code, with no zero-point terms. A learned potential proposed the structures, r²SCAN+rVV10 converged them, and any other method is a single point on those. This sort of step missed our check against measurements. Against 3 measured activation energies of hydrides' and HCl's sticking on Si(001) and Ge(001), with zero-point terms added and the lowest of our mechanisms for each, r²SCAN+rVV10 was off by 0.33 eV on average (98% of their mean size), and too low in each. On the same structures the error was 0.26 eV (77%) in HSE06-D3(BJ), 0.21 eV (62%) in rev-vdW-DF2, 0.19 eV (57%) in RPBE. An apparent activation energy of sticking is only a rough measure of the saddle's energy from the gas. RPBE has no dispersion term, so can put a state that dispersion binds, as it does a large adsorbed molecule, far too high. The methods' agreement is therefore also counted without it. A value “on a cluster” is a hybrid's on the slab, corrected to the named method on a cluster that is cut from it, and so isn't independent of that hybrid's."}, {"for": ["none"], "about": "Plane-wave PAW DFT on slabs in the DFT code, with no zero-point terms. A learned potential proposed the structures, r²SCAN+rVV10 converged them, and any other method is a single point on those. This sort of step missed our check against measurements. Against 3 measured activation energies of hydrides' and HCl's sticking on Si(001) and Ge(001), with zero-point terms added and the lowest of our mechanisms for each, r²SCAN+rVV10 was off by 0.33 eV on average (98% of their mean size), and too low in each. On the same structures the error was 0.26 eV (77%) in HSE06-D3(BJ), 0.21 eV (62%) in rev-vdW-DF2, 0.19 eV (57%) in RPBE. An apparent activation energy of sticking is only a rough measure of the saddle's energy from the gas. RPBE has no dispersion term, so can put a state that dispersion binds, as it does a large adsorbed molecule, far too high. The methods' agreement is therefore also counted without it."}], "members": [{"member": "Br", "r²SCAN+rVV10": -0.77, "CCSD(T) on a cluster": -0.75, "HSE06-D3(BJ)": -0.92, "rev-vdW-DF2": -0.71, "RPBE": -0.01, "ωB97M-V on a cluster": -0.85}, {"member": "Cl", "r²SCAN+rVV10": -0.77, "CCSD(T) on a cluster": -0.75, "HSE06-D3(BJ)": -0.91, "rev-vdW-DF2": -0.74, "RPBE": -0.13, "ωB97M-V on a cluster": -0.85}, {"member": "H", "r²SCAN+rVV10": -0.47, "CCSD(T) on a cluster": -0.42, "HSE06-D3(BJ)": -0.59, "rev-vdW-DF2": -0.45, "RPBE": 0.01, "ωB97M-V on a cluster": -0.54}, {"member": "none", "r²SCAN+rVV10": -0.61, "HSE06-D3(BJ)": -0.73, "rev-vdW-DF2": -0.56, "RPBE": 0.07}], "agreement": {"margin": 0.03, "all methods but CCSD(T) on a cluster and RPBE and ωB97M-V on a cluster": {"on_each_member's_sign": {"agree": 4, "disagree": 0}, "on_each_pair's_order": {"agree": 5, "disagree": 0, "too_close_to_tell": 1}}, "all methods": {"on_each_member's_sign": {"agree": 1, "disagree": 1, "too_close_to_tell": 2}, "on_each_pair's_order": {"agree": 3, "disagree": 1, "too_close_to_tell": 2}}, "HSE06-D3(BJ) against r²SCAN+rVV10": {"on_each_member's_sign": {"agree": 4, "disagree": 0}, "on_each_pair's_order": {"agree": 5, "disagree": 0, "too_close_to_tell": 1}, "mean_difference": -0.133, "mean_absolute_difference_as_percent_of_the_mean_size": 20.2, "mean_absolute_difference_in_changes_between_members_as_percent_of_their_mean_size": 10.4}, "rev-vdW-DF2 against r²SCAN+rVV10": {"on_each_member's_sign": {"agree": 4, "disagree": 0}, "on_each_pair's_order": {"agree": 5, "disagree": 0, "too_close_to_tell": 1}, "mean_difference": 0.04, "mean_absolute_difference_as_percent_of_the_mean_size": 6.1, "mean_absolute_difference_in_changes_between_members_as_percent_of_their_mean_size": 13.2}, "RPBE against r²SCAN+rVV10": {"on_each_member's_sign": {"agree": 1, "disagree": 1, "too_close_to_tell": 2}, "on_each_pair's_order": {"agree": 3, "disagree": 1, "too_close_to_tell": 2}, "mean_difference": 0.64, "mean_absolute_difference_as_percent_of_the_mean_size": 97.7, "mean_absolute_difference_in_changes_between_members_as_percent_of_their_mean_size": 83.0}, "CCSD(T) on a cluster against r²SCAN+rVV10": {"on_each_member's_sign": {"agree": 3, "disagree": 0}, "on_each_pair's_order": {"agree": 2, "disagree": 0, "too_close_to_tell": 1}, "mean_difference": 0.03, "mean_absolute_difference_as_percent_of_the_mean_size": 4.5, "mean_absolute_difference_in_changes_between_members_as_percent_of_their_mean_size": 10.0}, "ωB97M-V on a cluster against r²SCAN+rVV10": {"on_each_member's_sign": {"agree": 3, "disagree": 0}, "on_each_pair's_order": {"agree": 2, "disagree": 0, "too_close_to_tell": 1}, "mean_difference": -0.0767, "mean_absolute_difference_as_percent_of_the_mean_size": 11.4, "mean_absolute_difference_in_changes_between_members_as_percent_of_their_mean_size": 3.3}}}, {"quantity": "the reaction energy, in eV", "methods_and_checks": [{"for": ["Br", "Cl", "H"], "about": "Plane-wave PAW DFT on slabs in the DFT code, with no zero-point terms. A learned potential proposed the structures, r²SCAN+rVV10 converged them, and any other method is a single point on those. This sort of step missed our check against measurements. Against 3 measured activation energies of hydrides' and HCl's sticking on Si(001) and Ge(001), with zero-point terms added and the lowest of our mechanisms for each, r²SCAN+rVV10 was off by 0.33 eV on average (98% of their mean size), and too low in each. On the same structures the error was 0.26 eV (77%) in HSE06-D3(BJ), 0.21 eV (62%) in rev-vdW-DF2, 0.19 eV (57%) in RPBE. An apparent activation energy of sticking is only a rough measure of the saddle's energy from the gas. RPBE has no dispersion term, so can put a state that dispersion binds, as it does a large adsorbed molecule, far too high. The methods' agreement is therefore also counted without it. A value “on a cluster” is a hybrid's on the slab, corrected to the named method on a cluster that is cut from it, and so isn't independent of that hybrid's."}, {"for": ["none"], "about": "Plane-wave PAW DFT on slabs in the DFT code, with no zero-point terms. A learned potential proposed the structures, r²SCAN+rVV10 converged them, and any other method is a single point on those. This sort of step missed our check against measurements. Against 3 measured activation energies of hydrides' and HCl's sticking on Si(001) and Ge(001), with zero-point terms added and the lowest of our mechanisms for each, r²SCAN+rVV10 was off by 0.33 eV on average (98% of their mean size), and too low in each. On the same structures the error was 0.26 eV (77%) in HSE06-D3(BJ), 0.21 eV (62%) in rev-vdW-DF2, 0.19 eV (57%) in RPBE. An apparent activation energy of sticking is only a rough measure of the saddle's energy from the gas. RPBE has no dispersion term, so can put a state that dispersion binds, as it does a large adsorbed molecule, far too high. The methods' agreement is therefore also counted without it."}], "members": [{"member": "Br", "r²SCAN+rVV10": -2.46, "CCSD(T) on a cluster": -2.48, "HSE06-D3(BJ)": -2.58, "rev-vdW-DF2": -2.22, "RPBE": -1.51, "ωB97M-V on a cluster": -2.51}, {"member": "Cl", "r²SCAN+rVV10": -2.51, "CCSD(T) on a cluster": -2.51, "HSE06-D3(BJ)": -2.61, "rev-vdW-DF2": -2.29, "RPBE": -1.67, "ωB97M-V on a cluster": -2.55}, {"member": "H", "r²SCAN+rVV10": -2.42, "CCSD(T) on a cluster": -2.41, "HSE06-D3(BJ)": -2.53, "rev-vdW-DF2": -2.22, "RPBE": -1.71, "ωB97M-V on a cluster": -2.46}, {"member": "none", "r²SCAN+rVV10": -2.34, "HSE06-D3(BJ)": -2.41, "rev-vdW-DF2": -2.12, "RPBE": -1.67}], "agreement": {"margin": 0.03, "all methods but CCSD(T) on a cluster and RPBE and ωB97M-V on a cluster": {"on_each_member's_sign": {"agree": 4, "disagree": 0}, "on_each_pair's_order": {"agree": 4, "disagree": 0, "too_close_to_tell": 2}}, "all methods": {"on_each_member's_sign": {"agree": 4, "disagree": 0}, "on_each_pair's_order": {"agree": 1, "disagree": 3, "too_close_to_tell": 2}}, "HSE06-D3(BJ) against r²SCAN+rVV10": {"on_each_member's_sign": {"agree": 4, "disagree": 0}, "on_each_pair's_order": {"agree": 5, "disagree": 0, "too_close_to_tell": 1}, "mean_difference": -0.1, "mean_absolute_difference_as_percent_of_the_mean_size": 4.1, "mean_absolute_difference_in_changes_between_members_as_percent_of_their_mean_size": 29.1}, "rev-vdW-DF2 against r²SCAN+rVV10": {"on_each_member's_sign": {"agree": 4, "disagree": 0}, "on_each_pair's_order": {"agree": 5, "disagree": 0, "too_close_to_tell": 1}, "mean_difference": 0.22, "mean_absolute_difference_as_percent_of_the_mean_size": 9.0, "mean_absolute_difference_in_changes_between_members_as_percent_of_their_mean_size": 21.8}, "RPBE against r²SCAN+rVV10": {"on_each_member's_sign": {"agree": 4, "disagree": 0}, "on_each_pair's_order": {"agree": 2, "disagree": 3, "too_close_to_tell": 1}, "mean_difference": 0.792, "mean_absolute_difference_as_percent_of_the_mean_size": 32.6, "mean_absolute_difference_in_changes_between_members_as_percent_of_their_mean_size": 176.4}, "CCSD(T) on a cluster against r²SCAN+rVV10": {"on_each_member's_sign": {"agree": 3, "disagree": 0}, "on_each_pair's_order": {"agree": 2, "disagree": 0, "too_close_to_tell": 1}, "mean_difference": -0.00333, "mean_absolute_difference_as_percent_of_the_mean_size": 0.4, "mean_absolute_difference_in_changes_between_members_as_percent_of_their_mean_size": 33.3}, "ωB97M-V on a cluster against r²SCAN+rVV10": {"on_each_member's_sign": {"agree": 3, "disagree": 0}, "on_each_pair's_order": {"agree": 3, "disagree": 0}, "mean_difference": -0.0433, "mean_absolute_difference_as_percent_of_the_mean_size": 1.8, "mean_absolute_difference_in_changes_between_members_as_percent_of_their_mean_size": 11.1}}}]}